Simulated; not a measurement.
{"formula": "CsC2AsH6Se2", "space_group": "C2/c", "property": "effective masses", "method": {"name": "r²SCAN without spin–orbit coupling or phonons, as the bare bands' conductivity masses, averaged over each edge's carriers at 300 K", "program": "The DFT code and BoltzTraP2 26.3.1", "known_error": "In our tests against HSE06 with spin–orbit coupling, r²SCAN's mean masses were 8% off for the electrons of 12 semiconductors and 13% off for the holes of nine, which were mostly too light."}, "notes": ["A carrier's mass is the harmonic mean over directions.", "The distance to the next band is the least at one k-point, among the states within 0.1 eV of the edge.", "The remaining notes are on the crystal's structure and ground state.", "The gap in r²SCAN is typically 20 to 30% too narrow, by our tests."], "structure": {"cell": {"a": 9.955, "b": 10.143, "c": 9.826, "beta": 116.33}, "sites": [["Cs", "4e", 0, 0.1084, 0.25], ["C", "8f", 0.1338, 0.4451, 0.9064], ["As", "4e", 0, 0.6729, 0.25], ["H", "8f", 0.0676, 0.4812, 0.4304], ["H", "8f", 0.1996, 0.3876, 1.0081], ["H", "8f", 0.2058, 0.4925, 0.8636], ["Se", "8f", 0.137, 0.2102, 0.6574]], "relaxed_in": "r²SCAN", "starting_structure": "a measured one from the Crystallography Open Database"}, "values": {"electron_mass_mₑ": 0.65, "electron_masses_by_direction_mₑ": {"at 2° from [10−1]": 0.35, "along b": 0.99, "at 3° from [101]": 1.3}, "electron_density_of_states_mass_mₑ": 0.71, "effective_density_of_conduction_states_at_300_K_per_cm3": 1.5e+19, "conduction_bottom_at": "Γ", "distance_to_the_next_conduction_band_eV": 0.29, "hole_mass_mₑ": 2.4, "hole_masses_by_direction_mₑ": {"at 4° from [10−1]": 1.0, "along b": 6.3, "at 5° from [101]": 6.8}, "hole_density_of_states_mass_mₑ": 2.9, "effective_density_of_valence_states_at_300_K_per_cm3": 1.2e+20, "valence_top_at": "Γ", "distance_to_the_next_valence_band_eV": 0.04}, "ground_state": {"method": "r²SCAN", "program": "dft", "energy_above_hull_meV_per_atom": 70, "magnetic_order": "none"}, "run_times": {"this_property": ["r²SCAN single point with band energies, 6 runs (24 atoms, 30 k-points): from 14 s (bands at 44 k-points) to 43 s (bands at 320 k-points) on 16 vCPUs (AMD EPYC), summing to 3.2 min.", "BoltzTraP2, band interpolation and Boltzmann transport (24 atoms, 8 bands, 718 irreducible k-points): 16 s on 4 vCPUs (AMD EPYC).", "Together these used 53 vCPU-minutes."]}}